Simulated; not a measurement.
{"formula": "CuMgVO4", "space_group": "Cmcm", "property": "point defect", "of": {"defect": "Cu on Mg's site"}, "method": {"name": "DD-RSH-CAM supercell at one k-point, with the atoms held where r²SCAN left them after a search in PBEsol, and corrected for its size", "program": "VASP 6.6.1, with our DFT code for the band gap and the permittivities, and pydefect 0.10.1 for the correction"}, "notes": ["Charges from +1 to −3 were calculated, in a supercell of 84 atoms whose images lie 9.6 Å apart. There, at one mean-value k-point, away from Γ, VASP relaxed 16 defect structures with PBEsol, and then, with r²SCAN, the best at each charge that the defect held. A relaxation stops, often at its first step in the second functional, once it is predicted to gain under 4 meV more in the first or 8 meV in the second, and that gain is counted. One that runs out of steps may have up to 50 meV left. The size correction (after Kumagai and Oba) uses a static permittivity of 9.6 to 16.5 by axis.", "Where Cu has a partly filled d or f shell, its levels are less sure, since its structures and spins come from semilocal functionals, and a hybrid too can misplace such a shell.", "Each charge's spin was chosen at a k-point that splits degenerate levels, and in PBEsol unless another came close there, so a higher one may be the true one. Only the nearest neighbours are listed, so longer bonds may be left out.", "The remaining notes are on the crystal's structure and ground state.", "r²SCAN binds monovalent Cu in oxides too weakly against divalent Cu and the metal, by about 0.1 eV for each Cu atom in our test against measurement. So it makes Cu₂O unstable against CuO and Cu, though the real one is stable.", "r²SCAN puts Cu's and Ag's filled d levels too high, so such a compound's gap is typically 0.8 to 1.5 eV too narrow, and can close."], "caution": "Some of these results are doubtful; see the notes after them.", "structure": {"cell": {"a": 5.7, "b": 8.624, "c": 6.246}, "sites": [["Cu", "4c", 0, 0.3362, 0.25], ["Mg", "4a", 0, 0, 0], ["V", "4c", 0, 0.6436, 0.25], ["O", "8f", 0, 0.2412, 0.5299], ["O", "8g", 0.2479, 0.0231, 0.25]], "relaxed_in": "r²SCAN", "starting_structure": "a calculated one from the Materials Project"}, "values": {"host_band_gap_eV": 4.08, "stable_charges": [1, 0, -1], "transition_levels": [{"charges": "+1/0", "above_valence_band_eV": 2.05, "below_conduction_band_eV": 2.03}, {"charges": "0/-1", "above_valence_band_eV": 3.61, "below_conduction_band_eV": 0.47}]}, "ground_state": {"method": "r²SCAN", "program": "our DFT code", "energy_above_hull_meV_per_atom": 19, "magnetic_order": "none"}, "notes_on_the_results": {"notes": ["VASP then ran DD-RSH-CAM on three of the defect's structures and on the perfect cell, with the atoms held. Those are the states that were stable in r²SCAN or might become so, with any other spin that lay lowest in PBEsol but that neither of the two could hold, and the hybrid hasn't tested any other charge. The valence-band top is the perfect cell's highest level, moved by r²SCAN's step from its k-point to the true top, and the gap of 4.1 eV is DD-RSH-CAM's by our DFT code. DD-RSH-CAM's share of exact exchange falls from 100% at short range to 18% at long range, which is the inverse of the crystal's electronic permittivity, and is half way between at 0.3 Å. Where a band edge is made of d levels whose shell isn't full, DD-RSH-CAM's gap can be far too wide: by 1 to 3 eV in the monoxides from MnO to NiO (Liu et al., 2020, J. Phys.: Condens. Matter 32, 015502). In our tests it is 0.7 eV too wide in TiO₂, whose shell is empty, and in LiCoO₂, whose cobalt has no moment, it is 6.5 eV where HSE06 gives 4.2. In our tests DD-RSH-CAM gives Cu₂O its measured gap, but makes those of CuCl, CuBr and CuI 0.5 to 0.8 eV too wide.", "As the Fermi level rises through the gap, the defect's charge goes from +1 to 0, then −1. (+1/0) lies 2.05 eV above the valence-band top and 2.03 eV below the conduction-band bottom. (0/−1) lies 3.61 eV above the valence-band top and 0.47 eV below the conduction-band bottom.", "Counting from the valence-band top, the study from r²SCAN's energies, in HSE06's gap of 2.6 eV, has (0/−1) at 1.31 eV. That puts (0/−1) 1.33 eV below HSE06's conduction-band bottom.", "At a charge of −1, it has 6 O at 2.08 to 2.17 Å, where Mg had 6 O at 2.09 to 2.12 Å. At a charge of 0, with one unpaired electron and 88% of the atoms' spin on one Cu, it has 6 O at 2.04 to 2.17 Å, where Mg had 6 O at 2.09 to 2.12 Å. At a charge of +1, with two unpaired electrons and 88% of the atoms' spin on two Cu, it has 6 O at 1.99 to 2.21 Å, where Mg had 6 O at 2.09 to 2.12 Å.", "At a charge of +1, DD-RSH-CAM leaves a force of 2.1 eV/Å, net of any in the perfect cell, on an atom, so that state might gain up to some tenths of an eV by relaxing.", "In the study in r²SCAN, the last hole at a charge of +1 is bound hardly more deeply, if at all, than one that traps itself in the perfect crystal, which gains 0.19 eV with its self-interaction avoided. So it may belong or pass to the host, and that charge may not be stable."], "on_the_method": {"known_error": "This sort of defect wasn't checked systematically, but donors' levels deeper than 0.1 eV were 0.4 eV from measured ones on average, and anion vacancies' 0.2 eV."}}, "run_times": {"this_property": ["Our DFT code, r²SCAN DFPT permittivity and Born charges with their ground state (14 atoms, 128 k-points, further k-points of its own for the field's response): 15 s on 16 vCPUs (AMD EPYC).", "Our DFT code, RPA@r²SCAN dielectric matrix at one q-point with its ground state (14 atoms, 4 k-points, 640 empty bands, 150 eV screening cutoff): 10 s on 16 vCPUs (AMD EPYC).", "Our DFT code, DD-RSH-CAM single point (14 atoms, 180 k-points): 82 s on 16 vCPUs (AMD EPYC).", "Our DFT code, DD-RSH-CAM's screened stand-in single point with band energies (14 atoms, 180 k-points, bands at 3 k-points): 2.9 min on 16 vCPUs (AMD EPYC).", "Our DFT code, r²SCAN single point (14 atoms, 60 k-points): 9 s on 4 vCPUs (AMD EPYC).", "Our DFT code, HSE06 single point with band energies (14 atoms, 180 k-points, bands at 3 k-points): 1.7 min on 16 vCPUs (AMD EPYC).", "Our DFT code, r²SCAN single point with band energies (14 atoms, 180 k-points, bands at 4 k-points): 14 s on 4 vCPUs (AMD EPYC).", "Our DFT code, r²SCAN DFPT Γ-point phonons, permittivity and Born charges with their ground state (14 atoms, 128 k-points, further k-points of its own for the field's response): 36 s on 16 vCPUs (AMD EPYC).", "pydefect, finite-size charge corrections, 18 runs: 2 to 4 s each on 4 vCPUs (AMD EPYC), summing to 40 s.", "Its runs, timed or not, include those on the perfect crystal, and the semilocal search for the defect's structures."]}}